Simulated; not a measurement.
{"formula": "Rb2GaTiCl6", "space_group": "C2/m", "property": "relaxed structure and formation energy", "method": {"name": "r²SCAN+U+rVV10 (U = 1.4 eV on Ti)", "program": "dft", "known_error": "On oxides and halides with a U in our tests, it missed measured formation enthalpies by 0.03 eV per atom and volumes by 2% on average. Its competing phases and elements may have used any of our builds. Put on one zero, their energies agreed within 0.13 meV per atom in nine of ten, but about one magnetic run in fifty ended in another state."}, "notes": ["A learned potential took the relaxation's first steps, and DFT finished it. No distortion of lower symmetry was looked for, except any that an order of spins or orbitals brings, so the crystal may be unstable against one.", "The hull is built from a list of measured and predicted phases of these elements, in the same method. Most of those were relaxed by a learned potential and then loosely by DFT, which in a few left the potential's cell as it was.", "The energies of the metals with a U, and of O₂, F₂ and Cl₂, each have a shift that is fitted to measured formation enthalpies.", "A label such as Cl1 counts that element's sites, in the structure's order.", "The crystal's structure is within 0.1 Å of space group I4/m.", "The formation energy is relative to bcc Rb, α-Ga, Ti's fitted energy and Cl₂'s fitted energy.", "Our list of phases has no other structure of this formula, so none was compared.", "Its gap is called direct or indirect in the zone of the magnetic cell, which is twice as large as the crystal's primitive cell and folds its bands.", "In our tests on five chlorides and bromides, the gap in r²SCAN with a U was up to 1.5 eV too narrow.", "r²SCAN+U+rVV10 can choose the wrong magnetic order, or give one to a crystal that really has none.", "A U can give moments to a compound with one d electron that really has none, as it does the metal SrVO₃, and VO₂, whose ions really pair.", "With a U, an order of the d orbitals can distort a crystal far more than it really does."], "caution": "Some of these results are doubtful; see the notes after them.", "structure": {"cell": {"a": 10.235, "b": 10.711, "c": 7.213, "beta": 134.69}, "sites": [["Rb", "4g", 0, 0.2506, 0], ["Ga", "2c", 0, 0, 0.5], ["Ti", "2d", 0, 0.5, 0.5], ["Cl", "4h", 0, 0.2693, 0.5], ["Cl", "4i", 0.2132, 0, 0.3842], ["Cl", "4i", 0.3262, 0, 0.0395]], "relaxed_in": "r²SCAN+U+rVV10 (U = 1.4 eV on Ti)", "before_relaxation": {"source": "a calculated one from the Alexandria database", "space_group": "R-3", "cell": {"a": 7.609, "c": 17.899}, "sites": [["Rb", "6c", 0, 0, 0.2528], ["Ga", "3a", 0, 0, 0], ["Ti", "3b", 0, 0, 0.5], ["Cl", "18f", 0.0361, 0.4611, 0.2449]]}}, "values": {"formation_energy_eV_per_atom": -1.838, "energy_above_hull_meV_per_atom": 68, "band_gap_eV": 1.82, "gap_is_direct": false, "least_direct_gap_eV": 1.83, "density_g_per_cm3": 2.96, "volume_Å3_per_atom": 28.11, "magnetic_order": "antiferromagnetic", "kind_of_order_is_decided_in_this_method": false, "net_moment_μB_per_formula_unit": 0.0, "dimensions_of_bonding": 3, "is_polar": false, "nearest_neighbours_Å": {"Ti–Cl": 2.42, "Ga–Cl": 2.83, "Rb–Cl": 3.33}, "neighbours": {"Rb": "8 Cl at 3.33 to 3.64 Å [4 more Cl at 4.13 to 4.14 Å]", "Ga": "6 Cl (4 at 2.83 and 2 at 2.88 Å) [GaCl₆ octahedron]", "Ti": "6 Cl (2 at 2.42, 2 at 2.43 and 2 at 2.47 Å) [TiCl₆ octahedron]", "Cl1": "1 Ti at 2.47 Å, 1 Ga at 2.88 Å (Ti–Cl–Ga 180°) and 4 Rb (2 at 3.61 and 2 at 3.64 Å)", "Cl2": "1 Ti at 2.42 Å, 1 Ga at 2.83 Å (Ti–Cl–Ga 154°) and 2 Rb at 3.34 Å", "Cl3": "1 Ti at 2.43 Å, 1 Ga at 2.83 Å (Ti–Cl–Ga 154°) and 2 Rb at 3.33 Å"}, "lowest_mixture_of_other_formulas": [{"formula": "Rb3Ti2Cl9", "space_group": "Cmc2_1", "share_of_atoms": 0.7, "formation_energy_eV_per_atom": -2.116, "structure_is_by_analogy": true}, {"formula": "RbGaCl3", "space_group": "P-1", "share_of_atoms": 0.25, "formation_energy_eV_per_atom": -1.702, "structure_is_by_analogy": true}, {"formula": "Ga", "share_of_atoms": 0.05}], "energy_above_that_mixture_meV_per_atom": 68}, "notes_on_the_results": {"notes": ["The crystal's relaxation began in space group R-3 with 10 atoms in the primitive cell, and didn't keep that symmetry.", "Through its 6 Cl, Ga shares corners with 6 Ti. Through its 6 Cl, Ti shares corners with 6 Ga. That count leaves out Rb.", "The magnetic order is undecided, since the lowest states are too close to rank with confidence. The spins lie 7.2 Å or more apart and hardly couple, so they would be paramagnetic at all but the lowest temperatures.", "The gap depends on the order: in r²SCAN+U+rVV10 and on the same k-points, another state, with a net moment of 1.0 μB per formula unit, has a gap that is 0.13 eV narrower.", "Occupations of the d shells' natural orbitals, out of 1 for each spin, with U = 1.4 eV on Ti: Ti, majority 0.99, 0.28, 0.24, 0.11, 0.10 and minority 0.24, 0.22, 0.09, 0.08, 0.06.", "The electrons with a U may settle in several states, and this is the lowest that a search found in this cell. The orbitals with a U have less symmetry than the starting structure, and the atoms were free to follow."]}, "run_times": {"relaxation_and_ground_state": ["The learned potential PET-MAD, first guess at the structure, which DFT may not use (10 atoms): 16 s on 4 vCPUs (AMD EPYC).", "r²SCAN+U+rVV10 single point, 3 runs (10 atoms): from 13 s (36 k-points, light settings) to 27 s (50 k-points, spin-polarised) on 4 vCPUs (Intel Xeon), summing to 54 s.", "r²SCAN+U+rVV10 single point, 14 runs (spin-polarised): from 7 s (20 atoms, 12 k-points, light settings) to 34 s (10 atoms, 48 k-points) on 16 vCPUs (Intel Xeon), summing to 3.7 min.", "r²SCAN+U+rVV10 search for the lowest filling of the orbitals, 3 runs (spin-polarised, light settings): from 85 s (20 atoms, 4 k-points) to 6.2 min (10 atoms, 12 k-points) on 4 vCPUs (Intel Xeon), summing to 13 min.", "r²SCAN+U+rVV10 relaxation, 8 runs (spin-polarised): from 20 s (10 atoms, 36 k-points, 3 steps) to 72 s (10 atoms, 144 k-points, 2 steps) on 16 vCPUs (Intel Xeon), summing to 6.8 min.", "r²SCAN+U+rVV10 single point with band energies, 2 runs (20 atoms, 72 k-points, spin-polarised): 42 s (bands at 45 k-points) and 66 s (bands at 88 k-points) on 16 vCPUs (Intel Xeon).", "Together these used 4.2 vCPU-hours."]}}